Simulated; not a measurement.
{"formula": "K2Pb(OH)6", "space_group": "R-3", "property": "point defect", "of": {"defect": "O vacancy"}, "method": {"name": "DD-RSH-CAM supercell at one k-point, with the atoms held where r²SCAN left them after a search in PBEsol, and corrected for its size", "program": "VASP 6.6.1, with our DFT code for the band gap and the permittivities, and pydefect 0.10.1 for the correction", "known_error": "Seven anion vacancies' levels were 0.2 eV from measured ones on average."}, "notes": ["Charges from +2 to 0 were calculated, in a supercell of 105 atoms whose images lie 11.0 Å apart. There, at one mean-value k-point, away from Γ, VASP relaxed five defect structures with PBEsol, and then, with r²SCAN, the best at each charge that the defect held. A relaxation stops, often at its first step in the second functional, once it is predicted to gain under 4 meV more in the first or 8 meV in the second, and that gain is counted. One that runs out of steps may have up to 50 meV left. The size correction (after Kumagai and Oba) uses a static permittivity of 7.0 to 7.9 by axis.", "VASP then ran DD-RSH-CAM on three of the defect's structures and on the perfect cell, with the atoms held. Those are the states that were stable in r²SCAN or might become so, and the hybrid hasn't tested any other charge. The valence-band top is the perfect cell's highest level, moved by r²SCAN's step from its k-point to the true top, and the gap of 6.0 eV is DD-RSH-CAM's by our DFT code. These values leave out spin–orbit coupling, which hardly changes the ground state's gap. DD-RSH-CAM's share of exact exchange falls from 100% at short range to 34% at long range, which is the inverse of the crystal's electronic permittivity, and is half way between at 0.4 Å.", "Only the nearest neighbours are listed, so longer bonds may be left out.", "In our tests on nine oxides of Zn, Cd or main-group metals, DD-RSH-CAM's gap was always wider than the measured one, by 0.7 eV on average. So this gap may be too wide, and levels may lie nearer one edge or both than is given.", "The remaining notes are on the crystal's structure and ground state.", "The gap in r²SCAN is typically 20 to 30% too narrow, by our tests."], "caution": "Some of these results are doubtful; see the notes after them.", "values": {"host_band_gap_eV": 5.97, "stable_charges": [2, 1, 0], "further_charges_may_be_stable": true, "transition_levels": [{"charges": "+2/+1", "above_valence_band_eV": 3.85, "below_conduction_band_eV": 2.12}, {"charges": "+1/0", "above_valence_band_eV": 4.78, "below_conduction_band_eV": 1.19}]}, "structure": {"cell": {"a": 6.641, "c": 12.839}, "sites": [["K", "6c", 0, 0, 0.2875], ["Pb", "3a", 0, 0, 0], ["O", "18f", 0.0293, 0.4472, 0.762], ["H", "18f", 0.0018, 0.449, 0.1953]], "relaxed_in": "r²SCAN", "starting_structure": "a calculated one from the Materials Project"}, "ground_state": {"method": "r²SCAN", "program": "our DFT code", "energy_above_hull_meV_per_atom": 0, "magnetic_order": "none"}, "notes_on_the_results": {"notes": ["As the Fermi level rises through the gap, the defect's charge goes from +2 to +1, then 0. (+2/+1) lies 3.85 eV above the valence-band top and 2.12 eV below the conduction-band bottom. (+1/0) lies 4.78 eV above the valence-band top and 1.19 eV below the conduction-band bottom. No negative state was found to be stable in the gap.", "Counting from the valence-band top, the study from r²SCAN's energies, in HSE06's gap of 3.8 eV, has (+2/+1) at 2.13 eV; (+1/0) at 3.37 eV. That puts (+2/+1) 1.67 eV and (+1/0) 0.42 eV below HSE06's conduction-band bottom.", "At a charge of +2, one H atom nearby moves 1.2 Å away from the site, and then has 1 O at 0.98 Å. At a charge of +1, with one unpaired electron and 93% of the atoms' spin on one Pb and four O, one H atom nearby moves 1.3 Å away from the site, and then has 1 O at 1.00 Å. At a charge of 0, one H atom nearby moves 1.2 Å, into the empty site, and then has 1 Pb at 1.84 Å and 1 H at 2.14 Å.", "At a charge of +2, DD-RSH-CAM leaves a force of 1.5 eV/Å, net of any in the perfect cell, on an atom, so that state might gain up to some tenths of an eV by relaxing.", "No run was made at a negative charge, since the search stops where PBEsol shows no level of the defect's own for more electrons, so such a state isn't ruled out."]}, "run_times": {"this_property": ["Our DFT code, r²SCAN DFPT permittivity and Born charges with their ground state (15 atoms, 80 k-points, further k-points of its own for the field's response): 10 s on 16 vCPUs (AMD EPYC).", "Our DFT code, RPA@r²SCAN dielectric matrix at one q-point with its ground state (15 atoms, 4 k-points, 682 empty bands, 150 eV screening cutoff): 8 s on 16 vCPUs (Intel Xeon).", "Our DFT code, DD-RSH-CAM single point (15 atoms, 4×4×4 k-mesh): 28 s on 16 vCPUs (Intel Xeon).", "Our DFT code, DD-RSH-CAM's screened stand-in single point with band energies (15 atoms, 4×4×4 k-mesh, bands at 1 k-point): 39 s on 16 vCPUs (Intel Xeon).", "Our DFT code, r²SCAN single point (15 atoms, 4×4×4 k-mesh): 5 s on 4 vCPUs (Intel Xeon).", "Our DFT code, HSE06 single point (15 atoms, 4×4×4 k-mesh): 23 s on 16 vCPUs (Intel Xeon).", "Our DFT code, r²SCAN single point with band energies (15 atoms, 5×5×5 k-mesh, bands at 4 k-points): 9 s on 4 vCPUs (Intel Xeon).", "Our DFT code, r²SCAN DFPT Γ-point phonons, permittivity and Born charges with their ground state (15 atoms, 80 k-points, further k-points of its own for the field's response): 22 s on 16 vCPUs (AMD EPYC).", "pydefect, finite-size charge corrections, 10 runs: 2 to 4 s each on 4 vCPUs (AMD EPYC), summing to 26 s.", "Its runs, timed or not, include those on the perfect crystal, and the semilocal search for the defect's structures."]}}